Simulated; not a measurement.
{"title": "P(SiH₃)₃(g) + Cl* → P(SiH₃)₂* + SiH₃Cl(g), at a surface Si atom on Cl-covered Si(110)", "sort": "exchange with a surface group", "process": "epitaxy on Si from the vapour, or its doping, pretreatment or contamination", "equation": "P(SiH₃)₃(g) + Cl* → P(SiH₃)₂* + SiH₃Cl(g)", "surface": "Cl-covered Si(110): unreconstructed. Each dangling bond bears Cl. That layer is crowded, so taking an atom from it also relieves strain. The site is a surface Si atom. In the equation, * marks a group on the surface.", "molecules": ["trisilylphosphine"], "series": [{"series": "exchange with a surface group, as the reaction changes (crystal: Si; face: (110); cover of the other sites: Cl; at a surface Si atom)", "what_changes": "the reaction", "here": "P(SiH₃)₃(g) + Cl* → P(SiH₃)₂* + SiH₃Cl(g)"}, {"series": "exchange with a surface group, as the face changes (reaction: P(SiH₃)₃(g) + Cl* → P(SiH₃)₂* + SiH₃Cl(g); crystal: Si; cover of the other sites: Cl; at a surface Si atom)", "what_changes": "the face", "here": "(110)"}, {"series": "exchange with a surface group, as the crystal changes (reaction: P(SiH₃)₃(g) + Cl* → P(SiH₃)₂* + SiH₃Cl(g); face: (110); cover of the other sites: Cl)", "what_changes": "the crystal", "here": "Si, at a surface Si atom"}], "method": {"slab": "The slab has 5 atomic layers, and was built at the bulk's r²SCAN+rVV10 lattice constants. Its lowest layer is held, as is the underside's ending of H. The top's reconstruction and cover were chosen, and weren't tested against others. For this record DFT relaxed all but the 24 held atoms of the slab's 84 (Si₆₀H₁₂Cl₁₂), in a periodic cell of 11.53 by 10.87 Å at 90° (1.25 nm²) that is 30 Å high.", "dft": "Plane-wave PAW DFT in our DFT code, with a cutoff of 510 eV (around which the plane waves fade out), a 2×2 mesh of k-points shifted from Γ by 0.5 and 0.5 of a step, Gaussian smearing of 0.02 eV and a dipole correction. Each gas is one molecule in a box, at the same cutoff. Structures were converged on r²SCAN+rVV10's own forces, to 0.03 eV/Å unless a doubt says otherwise, by our optimiser, in which a learned potential only chooses the next point. Each energy is then a single point with a search for lower electronic states, magnetic ones included. The values in HSE06-D3(BJ), rev-vdW-DF2, RPBE and ωB97M-V are such single points on r²SCAN+rVV10's structures, and not those methods' own minima or saddles. RPBE has no dispersion term, so can put a state that dispersion binds, as it does a large adsorbed molecule, far too high.", "search": "Paths were searched with the potential PET-MAD (PET-MAD-S 1.6, learned from r²SCAN without spin), with D3(BJ) added. From 1 choice of reacting atoms it relaxed 310 poses with the bonds half made, tried to climb from 29 of them to saddles, and drove the bonds from 30 other starts, and found 21 paths, repeats included. 2 of the lowest paths were then tried in DFT. The record gives one that runs downhill from the gas if there is one, and otherwise the lowest, preferring those without side reactions. Each saddle has a negative curvature in DFT, and was followed down on both sides. A lower path, or another reaction altogether, may exist. Any barrier between the gas and the path's start wasn't searched for in DFT.", "zero_point_terms": "They are harmonic, from the vibrations of 18 atoms at and around the reacting bonds, with all the others held. Each is for r²SCAN+rVV10's own states, and needn't suit a method whose value is between others. ", "warnings": "The optimiser's points go through the program's interface for dynamics, which can warn of a trajectory's energy whenever the search jumps to an unrelated structure. A real change of electronic state at a given structure shows against its single point, and is then listed as a doubt."}, "known_errors": ["This sort of step hasn't been checked against measurements. Where 17 of our saddles' energies from the gas were set against experiments, mostly for small molecules on silicon and metals, r²SCAN+rVV10 was off by 0.38 eV on average (70% of their mean size), and too low in 16. On the same structures the error was 0.30 eV (55%) in rev-vdW-DF2, 0.28 eV (51%) in RPBE.", "In 94 random steps of this kind, a second search with two to four times the tries found a path more than 0.1 eV lower, or one with no barrier, in 6, where barriers averaged 1.0 eV. Six slower ones hadn't ended, and neither search can find a mechanism that wasn't among its routes.", "On our structures, mostly of non-metals, VASP's single points repeated 133 of r²SCAN+rVV10's barriers to 0.008 eV on average (1% of their mean size), and 159 reaction energies to 0.012 eV (1%). A finer k-mesh moved such values by under 0.01 eV on average (under 1%), and by 0.17 eV at most.", "Energies are electronic ones, extrapolated to no smearing, with no zero-point, thermal or entropy terms and no spin–orbit coupling. They hold for this slab and coverage, and the slab's size wasn't varied for this case."], "doubts": ["Some of these results are doubtful; see the notes after them."], "reacting_bonds": {"site_and_mechanism": "the two bonds swap partners", "bonds_to_form": ["P85–Si5", "Si86–Cl83"], "bonds_to_break": ["P85–Si86", "Si5–Cl83"]}, "outcome": "Two saddles were found on the path.", "values": [{"quantity": "barrier", "definition": "The energy of saddle 2 less that of the adsorbed complex. It's the path's largest rise from a minimum to a later saddle. The path itself starts 0.04 eV above the latter, and no barrier between those two was calculated.", "eV": {"r²SCAN+rVV10": 3.54, "HSE06-D3(BJ)": 3.34, "rev-vdW-DF2": 3.25, "RPBE": 4.83, "ωB97M-V": 3.31}, "agreement": "The slab's 4 methods with dispersion span 0.29 eV, or 8% of r²SCAN+rVV10's value.", "zero_point_term_to_add_eV": {"r²SCAN+rVV10": 0.08}}, {"quantity": "saddle's energy from the gas", "definition": "The energy of saddle 2 less that of the reactants apart. It's negative where the saddle lies below the gas's level.", "eV": {"r²SCAN+rVV10": 3.17, "HSE06-D3(BJ)": 2.85, "rev-vdW-DF2": 2.85, "RPBE": 5.04, "ωB97M-V": 2.85}, "agreement": "The slab's 4 methods with dispersion agree on the sign, and span 0.32 eV, or 10% of r²SCAN+rVV10's value. RPBE, without dispersion, has the same sign as r²SCAN+rVV10.", "zero_point_term_to_add_eV": {"r²SCAN+rVV10": 0.08}}, {"quantity": "reverse barrier", "definition": "The energy of saddle 2 less that of the path's end. It's the largest such rise on the way back from the path's end.", "eV": {"r²SCAN+rVV10": 2.84, "HSE06-D3(BJ)": 2.7, "rev-vdW-DF2": 2.64, "RPBE": 3.73, "ωB97M-V": 2.71}, "agreement": "The slab's 4 methods with dispersion span 0.20 eV, or 7% of r²SCAN+rVV10's value.", "zero_point_term_to_add_eV": {"r²SCAN+rVV10": 0.03}}, {"quantity": "largest rise", "definition": "Each method's own largest rise from one state to a later one, between the reactants and the products, among the states that it calculated. In r²SCAN+rVV10 it's from the adsorbed complex to saddle 2.", "eV": {"r²SCAN+rVV10": 3.54, "HSE06-D3(BJ)": 3.34, "rev-vdW-DF2": 3.25, "RPBE": 5.04, "ωB97M-V": 3.31}, "agreement": "The slab's 4 methods with dispersion span 0.29 eV, or 8% of r²SCAN+rVV10's value.", "zero_point_term_to_add_eV": {"r²SCAN+rVV10": 0.08}}, {"quantity": "adsorption energy", "definition": "The energy of the adsorbed complex less that of the reactants apart. It's negative where the gas binds, before it reacts. Only places near the reacting sites were searched.", "eV": {"r²SCAN+rVV10": -0.37, "HSE06-D3(BJ)": -0.5, "rev-vdW-DF2": -0.4, "RPBE": 0.21, "ωB97M-V": -0.47}, "agreement": "The slab's 4 methods with dispersion agree on the sign, and span 0.13 eV, or 35% of r²SCAN+rVV10's value. RPBE, without dispersion, has the opposite sign to r²SCAN+rVV10.", "zero_point_term_to_add_eV": {"r²SCAN+rVV10": 0.0}}, {"quantity": "reaction energy", "definition": "The energy of the products apart less that of the reactants apart. It's negative where the step releases energy. The surface after was relaxed from this path's end, and may not be in its lowest form.", "eV": {"r²SCAN+rVV10": 0.54, "HSE06-D3(BJ)": 0.42, "rev-vdW-DF2": 0.41, "RPBE": 1.18, "ωB97M-V": 0.39}, "agreement": "The slab's 4 methods with dispersion agree on the sign, and span 0.15 eV, or 28% of r²SCAN+rVV10's value. RPBE, without dispersion, has the same sign as r²SCAN+rVV10.", "zero_point_term_to_add_eV": {"r²SCAN+rVV10": 0.04}}, {"quantity": "reaction energy to the lowest product found", "definition": "The same equation's energy, to the lowest product of a separate search over sites and conformers, which a learned potential proposed and DFT relaxed. No path to that product was calculated. This case's series take this value. In it Si5 is bonded to P85, Si2, Si3 and Si17; P85 is bonded to Si94, Si90 and Si5.", "eV": {"r²SCAN+rVV10": 0.42, "HSE06-D3(BJ)": 0.33, "rev-vdW-DF2": 0.29, "RPBE": 1.09, "ωB97M-V": 0.27}, "agreement": "The slab's 4 methods with dispersion agree on the sign, and span 0.15 eV, or 36% of r²SCAN+rVV10's value. RPBE, without dispersion, has the same sign as r²SCAN+rVV10."}, {"quantity": "reaction energy before anything leaves", "definition": "The energy of the path's end less that of the reactants apart.", "eV": {"r²SCAN+rVV10": 0.32, "HSE06-D3(BJ)": 0.15, "rev-vdW-DF2": 0.21, "RPBE": 1.31, "ωB97M-V": 0.14}, "agreement": "The slab's 4 methods with dispersion agree on the sign, and span 0.18 eV, or 56% of r²SCAN+rVV10's value. RPBE, without dispersion, has the same sign as r²SCAN+rVV10.", "zero_point_term_to_add_eV": {"r²SCAN+rVV10": 0.06}}, {"quantity": "desorption energy of what leaves", "definition": "The energy of the products apart less that of the path's end. It includes the surface's relaxation afterwards, and no barrier to it was searched for.", "eV": {"r²SCAN+rVV10": 0.21, "HSE06-D3(BJ)": 0.27, "rev-vdW-DF2": 0.2, "RPBE": -0.13, "ωB97M-V": 0.25}, "agreement": "The slab's 4 methods with dispersion agree on the sign, and span 0.07 eV, or 33% of r²SCAN+rVV10's value. RPBE, without dispersion, has the opposite sign to r²SCAN+rVV10.", "zero_point_term_to_add_eV": {"r²SCAN+rVV10": -0.02}}], "notes": ["Where two minima follow each other on the path, the saddle between them wasn't located. They can differ in conformation or in bonding.", "The first search's path had its top at +3.28 eV from the reactants apart in r²SCAN+rVV10, and a saddle at which none of the step's bonds was clearly changing. So the search was repeated from another seed. This record gives the second path. The first's last energy is +0.54 eV.", "No rate is given, since the barrier or the vibrations that were calculated don't support one."], "states": {"about": "All of these are r²SCAN+rVV10's, unless a key names another method. An atom's number is its place in the cell, and a bonded neighbour is any atom within about 1.3 times the sum of the covalent radii, which at a saddle can be a mere contact. Energies count from the surface before the step, with any arriving gas far away. An imaginary wavenumber is from DFT's curvature along a direction that the optimiser's model gave, so its size is a lower limit. Stiff vibrations are the harmonic ones above 1300 cm⁻¹, of the atoms around the reacting bonds alone. Bader's charges are left out where their basins were doubtful, and on a slab with covalent bonds between like atoms, where their signs can mislead. Löwdin's are on another scale, and are too positive by the electrons that their orbitals miss, as their mean shows. A slab's gap and edges are those of the whole thin slab at its k-points, surface states and underside included, so they aren't the material's own. Those points omit Γ, so they can overstate even the slab's gap, and serve only to compare states. Where a molecule has no bound empty level, its LUMO is a state of its box. The dipole is the whole cell's, and is positive where its positive end is on top.", "in_order": [{"state": "the surface before the step", "is": "a minimum", "lengths_Å": {"Si5–Cl83": 2.05}, "bonded_neighbours_Å": {"Si5": "Cl83 2.05, Si2 2.32, Si3 2.32, Si17 2.34", "Cl83": "Si5 2.05"}, "loewdin_charges_e": {"Si5": 0.34, "Cl83": -0.18, "mean of all atoms": 0.05}, "gap_eV": {"r²SCAN+rVV10": 2.05, "HSE06-D3(BJ)": 2.49}, "band_edges_from_the_vacuum_eV": {"r²SCAN+rVV10": {"highest_filled": -6.44, "lowest_empty": -4.39}, "HSE06-D3(BJ)": {"highest_filled": -6.78, "lowest_empty": -4.28}}, "dipole_e_Å": -0.85}, {"state": "the arriving gas", "is": "a molecule of Si₃PH₉", "lengths_Å": {"P85–Si86": 2.25}, "bonded_neighbours_Å": {"P85": "Si86 2.25, Si94 2.25, Si90 2.25", "Si86": "H89 1.48, H87 1.48, H88 1.49, P85 2.25"}, "loewdin_charges_e": {"P85": -0.25, "Si86": 0.53, "mean of all atoms": 0.05}, "homo_lumo_gap_eV": {"r²SCAN+rVV10": 5.89, "HSE06-D3(BJ)": 6.32}}, {"state": "the adsorbed complex", "is": "a minimum off the path, the lowest that was found with the gas whole, which may lie at another site", "energy_eV": -0.37, "lengths_Å": {"P85–Si86": 2.25, "P85–Cl84": 3.64, "P85–Cl73": 3.72}, "bonded_neighbours_Å": {"Cl73": "Si1 2.05", "Cl84": "Si2 2.04", "P85": "Si94 2.25, Si90 2.25, Si86 2.25", "Si86": "H87 1.48, H88 1.48, H89 1.49, P85 2.25"}, "loewdin_charges_e": {"Cl73": -0.18, "Cl84": -0.18, "P85": -0.25, "Si86": 0.51, "mean of all atoms": 0.05}, "gap_eV": {"r²SCAN+rVV10": 2.05, "HSE06-D3(BJ)": 2.49}, "dipole_e_Å": -0.8}, {"state": "the path's start", "is": "a minimum", "energy_eV": -0.33, "lengths_Å": {"P85–Si5": 5.21, "Si86–Cl83": 4.52, "P85–Si86": 2.24, "Si5–Cl83": 2.04}}, {"state": "saddle 1", "is": "a saddle", "energy_eV": 3.04, "lengths_Å": {"P85–Si5": 2.34, "Si86–Cl83": 2.23, "P85–Si86": 3.04, "Si5–Cl83": 3.46}, "angles_deg": {"Si86–P85–Si5": 121, "Cl83–Si5–P85": 61, "P85–Si86–Cl83": 70, "Si5–Cl83–Si86": 109}, "imaginary_wavenumber_per_cm": 50, "bonded_neighbours_Å": {"Si5": "Si3 2.33, Si2 2.35, Si17 2.48, P85 2.34", "Cl83": "Si86 2.23, Si8 2.25", "P85": "Si90 2.27, Si94 2.27, Si5 2.34", "Si86": "H89 1.47, H88 1.47, H87 1.47, Cl83 2.23"}, "loewdin_charges_e": {"Si5": 0.13, "Cl83": -0.04, "P85": -0.23, "Si86": 0.71, "mean of all atoms": 0.05}, "gap_eV": {"r²SCAN+rVV10": 1.97, "HSE06-D3(BJ)": 2.4}, "dipole_e_Å": -0.4, "other_bonds_since_the_reactants": "Si8–Cl83 formed"}, {"state": "intermediate 1", "is": "a minimum", "energy_eV": 3.04, "lengths_Å": {"P85–Si5": 2.33, "Si86–Cl83": 2.21, "P85–Si86": 3.18, "Si5–Cl83": 3.53}, "other_bonds_since_the_reactants": "Si8–Cl83 formed"}, {"state": "saddle 2", "is": "a saddle", "energy_eV": 3.17, "lengths_Å": {"P85–Si5": 2.31, "Si86–Cl83": 2.16, "P85–Si86": 3.57, "Si5–Cl83": 4.0}, "angles_deg": {"Si86–P85–Si5": 125, "Cl83–Si5–P85": 56, "P85–Si86–Cl83": 66, "Si5–Cl83–Si86": 113}, "imaginary_wavenumber_per_cm": 38, "bonded_neighbours_Å": {"Si5": "P85 2.31, Si3 2.33, Si2 2.35, Si17 2.46", "Cl83": "Si86 2.16, Si8 2.47", "P85": "Si94 2.27, Si90 2.28, Si5 2.31", "Si86": "H89 1.47, H87 1.47, H88 1.47, Cl83 2.16"}, "loewdin_charges_e": {"Si5": 0.14, "Cl83": -0.12, "P85": -0.25, "Si86": 0.74, "mean of all atoms": 0.05}, "gap_eV": {"r²SCAN+rVV10": 1.94, "HSE06-D3(BJ)": 2.38}, "dipole_e_Å": -0.43, "other_bonds_since_the_reactants": "Si8–Cl83 formed"}, {"state": "intermediate 2", "is": "a minimum", "energy_eV": 3.03, "lengths_Å": {"P85–Si5": 2.29, "Si86–Cl83": 2.1, "P85–Si86": 3.89, "Si5–Cl83": 4.51}}, {"state": "the path's end", "is": "a minimum", "energy_eV": 0.32, "lengths_Å": {"P85–Si5": 2.32, "Si86–Cl83": 2.05, "P85–Si86": 4.97, "Si5–Cl83": 5.82}, "bonded_neighbours_Å": {"Si5": "P85 2.32, Si3 2.33, Si2 2.34, Si17 2.46", "Cl83": "Si86 2.05", "P85": "Si94 2.27, Si90 2.27, Si5 2.32", "Si86": "H89 1.48, H88 1.48, H87 1.48, Cl83 2.05"}, "loewdin_charges_e": {"Si5": 0.14, "Cl83": -0.25, "P85": -0.2, "Si86": 0.78, "mean of all atoms": 0.05}, "gap_eV": {"r²SCAN+rVV10": 1.84, "HSE06-D3(BJ)": 2.32}, "dipole_e_Å": -0.55}, {"state": "the surface after the step", "is": "a minimum", "lengths_Å": {"P85–Si5": 2.33}, "stiff_vibrations_per_cm": [2206, 2214, 2231, 2248, 2264, 2281], "bonded_neighbours_Å": {"Si5": "P85 2.33, Si3 2.33, Si2 2.34, Si17 2.46", "P85": "Si94 2.27, Si90 2.27, Si5 2.33"}, "loewdin_charges_e": {"Si5": 0.14, "P85": -0.21, "mean of all atoms": 0.05}, "gap_eV": {"r²SCAN+rVV10": 1.87, "HSE06-D3(BJ)": 2.35}, "band_edges_from_the_vacuum_eV": {"r²SCAN+rVV10": {"highest_filled": -6.1, "lowest_empty": -4.23}, "HSE06-D3(BJ)": {"highest_filled": -6.47, "lowest_empty": -4.11}}, "dipole_e_Å": -0.73}, {"state": "the leaving gas", "is": "a molecule of SiH₃Cl", "lengths_Å": {"Si86–Cl83": 2.05}, "stiff_vibrations_per_cm": [2247, 2256, 2257], "bonded_neighbours_Å": {"Cl83": "Si86 2.05", "Si86": "H87 1.48, H89 1.48, H88 1.48, Cl83 2.05"}, "loewdin_charges_e": {"Cl83": -0.26, "Si86": 0.8, "mean of all atoms": 0.06}, "homo_lumo_gap_eV": {"r²SCAN+rVV10": 7.31, "HSE06-D3(BJ)": 7.88}}]}, "structures": {"about": "Positions in Å of the reacting groups and the atoms that hold them, with the vacuum along +z. The slab is periodic in its plane, so two bonded atoms may be printed a cell apart. The minima and saddles are r²SCAN+rVV10's.", "the path's start": "Si2 3.84 1.42 14.87; Si3 7.69 1.43 14.86; Si5 5.76 2.71 14.75; Si8 3.85 6.86 14.87; Si17 5.77 4.10 12.89; Cl83 5.75 3.77 16.49; P85 7.62 3.70 19.52; Si86 6.49 5.22 20.71; H87 5.09 5.23 20.23; H88 6.49 4.95 22.18; H89 7.11 6.55 20.47; Si90 9.62 3.89 20.51; H91 10.42 2.69 20.16; H92 10.29 5.10 19.97; H93 9.54 4.01 21.99; Si94 6.92 1.87 20.61; H95 7.16 1.93 22.08; H96 5.46 1.73 20.37; H97 7.63 0.69 20.06", "saddle 1": "Si2 3.87 1.36 14.75; Si3 7.75 1.36 14.89; Si5 5.81 2.61 15.19; Si8 3.91 7.16 15.29; Si17 5.69 4.06 13.19; Cl83 3.70 5.14 16.25; P85 5.61 3.05 17.48; Si86 3.63 5.11 18.49; H87 2.48 6.02 18.66; H88 3.27 3.79 19.02; H89 4.90 5.63 19.00; Si90 7.31 3.49 18.91; H91 8.17 2.32 19.24; H92 8.14 4.66 18.58; H93 6.51 3.84 20.11; Si94 5.01 1.25 18.72; H95 5.57 1.63 20.05; H96 3.54 1.21 18.86; H97 5.58 -0.06 18.34", "saddle 2": "Si2 3.87 1.33 14.75; Si3 7.72 1.36 14.95; Si5 5.77 2.62 15.21; Si8 3.97 7.06 15.18; Si17 5.72 4.03 13.19; Cl83 2.92 5.17 16.38; P85 5.43 3.25 17.40; Si86 2.82 5.41 18.52; H87 2.14 6.68 18.77; H88 1.98 4.27 18.93; H89 4.16 5.30 19.11; Si90 7.13 3.59 18.88; H91 7.80 2.34 19.32; H92 8.13 4.59 18.49; H93 6.35 4.14 20.01; Si94 4.79 1.49 18.69; H95 5.21 1.99 20.03; H96 3.33 1.33 18.74; H97 5.49 0.21 18.46", "the path's end": "Si2 3.89 1.40 14.70; Si3 7.69 1.37 14.83; Si5 5.79 2.67 15.21; Si8 3.82 6.82 14.75; Si17 5.75 4.02 13.16; Cl83 2.99 4.68 19.90; P85 5.46 3.19 17.44; Si86 2.71 3.53 21.57; H87 1.81 4.26 22.49; H88 2.10 2.25 21.16; H89 4.02 3.30 22.21; Si90 7.18 3.42 18.91; H91 7.91 2.17 19.21; H92 8.13 4.51 18.62; H93 6.41 3.84 20.11; Si94 4.75 1.43 18.68; H95 5.11 1.91 20.04; H96 3.28 1.28 18.66; H97 5.44 0.13 18.48"}, "notes_on_the_results": {"doubts": ["At saddle 2 none of the step's own bonds is clearly forming or breaking: each is either well beyond a bond's length or little changed by the unstable mode, in which H88 moves most. So it's either a very loose saddle or that of another motion on the way, such as a group's turning. Values that rest on it are this path's, and a better path may lie lower."]}, "run_times": ["relaxations with the learned potential PET-MAD and D3(BJ) (84 atoms): 43 s on 8 vCPUs (AMD EPYC).", "search for the step's paths with the learned potential PET-MAD and D3(BJ), 2 runs (97 atoms): 2,721 to 8,011 s each on 16 vCPUs (AMD EPYC).", "r²SCAN+rVV10 relaxation in our DFT code, with the learned potential PET-MAD choosing the steps, 9 runs (84 to 97 atoms): 33 to 219 s each on 16 vCPUs (AMD EPYC, Intel Xeon).", "r²SCAN+rVV10 single point in our DFT code, with a search for lower electronic states, 18 runs (84 to 97 atoms): 57 to 255 s each on 16 vCPUs (AMD EPYC, Intel Xeon, Intel Xeon 6975P-C).", "r²SCAN+rVV10 relaxation of a molecule in our DFT code, with the learned potential PET-MAD choosing the steps, 3 runs (5 to 13 atoms): 27 to 46 s each on 8 vCPUs (AMD EPYC, AMD EPYC 9755, Intel Xeon).", "r²SCAN+rVV10 single point of a molecule in our DFT code, with a search for lower electronic states, 3 runs (5 to 13 atoms): 25 to 45 s each on 8 vCPUs (AMD EPYC, AMD EPYC 9755, Intel Xeon).", "r²SCAN+rVV10 search for saddles and their ends in our DFT code, with the learned potential PET-MAD choosing the steps, 3 runs (97 atoms): 664 to 1,771 s each on 16 vCPUs (AMD EPYC, Intel Xeon).", "search for the lowest product with the learned potential PET-MAD and D3(BJ) (97 atoms): 248 s on 16 vCPUs (AMD EPYC).", "rev-vdW-DF2 single point in our DFT code, with a search for lower electronic states, 2 runs (84 to 92 atoms): 40 to 75 s each on 16 vCPUs (AMD EPYC, Intel Xeon).", "RPBE single point in our DFT code, with a search for lower electronic states, 2 runs (84 to 92 atoms): 34 to 48 s each on 16 vCPUs (AMD EPYC, Intel Xeon).", "HSE06-D3(BJ) single point in our DFT code, with a search for lower electronic states, 2 runs (84 to 92 atoms): 19 to 20 s each on one H100.", "ωB97M-V single point in our DFT code, with a search for lower electronic states, 2 runs (84 to 92 atoms): 45 to 57 s each on one H100.", "rev-vdW-DF2 single point of a molecule in our DFT code, with a search for lower electronic states, 3 runs (5 to 13 atoms): 19 to 30 s each on 8 vCPUs (AMD EPYC, AMD EPYC 9755, Intel Xeon).", "RPBE single point of a molecule in our DFT code, with a search for lower electronic states, 3 runs (5 to 13 atoms): 10 to 13 s each on 8 vCPUs (AMD EPYC, AMD EPYC 9755, Intel Xeon).", "HSE06-D3(BJ) single point of a molecule in our DFT code, with a search for lower electronic states, 3 runs (5 to 13 atoms): 27 to 53 s each on 8 vCPUs (AMD EPYC, Intel Xeon).", "ωB97M-V single point of a molecule in our DFT code, with a search for lower electronic states, 3 runs (5 to 13 atoms): 106 to 129 s each on 8 vCPUs (AMD EPYC, AMD EPYC 9755, Intel Xeon).", "rev-vdW-DF2 single points on 4 structures in our DFT code, with a search for lower electronic states (97 atoms): 185 s on 16 vCPUs (AMD EPYC).", "RPBE single points on 4 structures in our DFT code, with a search for lower electronic states (97 atoms): 746 s on 16 vCPUs (Intel Xeon).", "HSE06-D3(BJ) single points on 4 structures in our DFT code, with a search for lower electronic states (97 atoms): 4,138 s on 16 vCPUs (Intel Xeon).", "ωB97M-V single points on 4 structures in our DFT code, with a search for lower electronic states (97 atoms): 8,887 s on 16 vCPUs (Intel Xeon).", "r²SCAN+rVV10 force constants by finite differences in our DFT code, 10 runs (84 to 97 atoms): 219 to 2,988 s each on 16 vCPUs (AMD EPYC, AMD EPYC 9755, Intel Xeon).", "r²SCAN+rVV10 force constants by finite differences in our DFT code, 3 runs (5 to 13 atoms): 176 to 356 s each on 8 vCPUs (AMD EPYC, Intel Xeon).", "rev-vdW-DF2 single points on 5 structures in our DFT code, with a search for lower electronic states (97 atoms): 277 s on 16 vCPUs (AMD EPYC).", "RPBE single points on 5 structures in our DFT code, with a search for lower electronic states (97 atoms): 230 s on 16 vCPUs (AMD EPYC).", "HSE06-D3(BJ) single points on 5 structures in our DFT code, with a search for lower electronic states (97 atoms): 1,732 s on 16 vCPUs (AMD EPYC).", "ωB97M-V single points on 5 structures in our DFT code, with a search for lower electronic states (97 atoms): 10,465 s on 16 vCPUs (Intel Xeon)."]}